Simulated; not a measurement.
{"formula": "Cs2KNaS2", "space_group": "Ibam", "property": "spin–orbit splittings at the band edges", "method": {"name": "r²SCAN with spin–orbit coupling", "program": "dft", "known_error": "In our tests on 11 semiconductors with no atom heavier than tellurium, r²SCAN's split-off energies were typically 5% under the measured ones (in Carrier and Wei, arXiv:cond-mat/0403409), while its gaps are usually too narrow, and its spin splittings have had only one test against measurement (Sakano et al., arXiv:1205.3005)."}, "notes": ["The bands, and so the gap, were made self-consistent with spin–orbit coupling, with no atom moved.", "The crystal has an inversion, which with time reversal keeps every level twofold, so no band's spins are split.", "Coordinates of k are in the reciprocal axes of the conventional cell.", "The remaining notes are on the crystal's structure and ground state.", "The gap in r²SCAN+rVV10 is typically 20 to 30% too narrow, by our tests."], "structure": {"cell": {"a": 7.077, "b": 15.811, "c": 6.926}, "sites": [["Cs", "8j", 0.2444, 0.3221, 0], ["K", "4a", 0, 0, 0.25], ["Na", "4b", 0.5, 0, 0.25], ["S", "8j", 0.224, 0.6036, 0]], "relaxed_in": "r²SCAN+rVV10", "starting_structure": "a calculated one from the Alexandria database"}, "values": {"r²SCAN_gap_without_the_coupling_eV": 3.12, "r²SCAN_gap_with_the_coupling_eV": 3.1, "valence_top_at": "zone-boundary point k = (0, 1, 0)", "conduction_bottom_at": "Γ", "valence_spin_splitting_meV": 0, "valence_spin_splitting_coefficient_α_eV_Å": 0, "conduction_spin_splitting_meV": 0, "conduction_spin_splitting_coefficient_α_eV_Å": 0}, "ground_state": {"method": "r²SCAN+rVV10", "program": "dft", "energy_above_hull_meV_per_atom": 21, "magnetic_order": "none"}, "notes_on_the_results": {"notes": ["Without the coupling, neither edge is a threefold level that lies clear of the other bands, so no split-off energy is given."]}, "run_times": {"this_property": ["r²SCAN single point, 2 runs (12 atoms): 10 s (32 k-points) and 16 s (120 k-points) on 4 vCPUs (Intel Xeon).", "r²SCAN single point with band energies (12 atoms, 32 k-points, bands at 61 k-points): 10 s on 16 vCPUs (Intel Xeon).", "r²SCAN single point with band energies (12 atoms, 32 k-points, bands at 24 k-points): 16 s on 4 vCPUs (Intel Xeon).", "r²SCAN+SOC single point with band energies (12 atoms, 32 k-points, with a search for the band edges over many further k-points): 29 s on 16 vCPUs (Intel Xeon).", "Together these used 13 vCPU-minutes."]}}